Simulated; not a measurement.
{"formula": "K3CrS3", "space_group": "C2/m", "property": "band gap", "method": {"name": "HSE06, without phonons or spin–orbit coupling", "program": "dft", "known_error": "In our tests on 44 magnetic insulators of 3d metals, HSE06 missed the measured gap, mostly an edge of absorption, by 0.7 eV on average, and was usually too wide."}, "notes": ["Whether the gap is direct is judged in the zone of the magnetic cell, which is twice as large as the crystal's primitive cell and folds its bands.", "HSE06 can open a false gap in a magnetic chalcogenide, pnictide or intermetallic compound of V, Cr, Fe, Co or Ni that is really a metal, or make a real gap far too wide: in one of our tests three times the measured one.", "The remaining notes are on the crystal's structure and ground state.", "r²SCAN+rVV10 can choose the wrong magnetic order, or give one to a crystal that really has none."], "caution": "The crystal's structure or ground state is in some doubt; see the notes after the results.", "values": {"band_gap_eV": 1.19, "gap_type": "direct", "least_direct_gap_eV": 1.19}, "structure": {"cell": {"a": 8.381, "b": 12.487, "c": 7.584, "beta": 101.99}, "sites": [["K", "4g", 0, 0.1773, 0], ["K", "4h", 0, 0.2612, 0.5], ["K", "4i", 0.3898, 0, 0.1401], ["Cr", "4i", 0.1587, 0, 0.641], ["S", "4i", 0.1095, 0, 0.3321], ["S", "8j", 0.2078, 0.3561, 0.2231]], "relaxed_in": "r²SCAN+rVV10", "starting_structure": "a calculated one from the Alexandria database"}, "ground_state": {"method": "r²SCAN+rVV10", "program": "dft", "energy_above_hull_meV_per_atom": 49, "band_gap_eV": 0.72, "magnetic_order": "antiferromagnetic", "kind_of_order_is_decided_in_this_method": false}, "notes_on_the_results": {"notes": ["The remaining notes are on the crystal's structure and ground state.", "The magnetic order is undecided, since the lowest states are too close to rank with confidence.", "The gap depends on the order: in r²SCAN+rVV10 and on the same k-points, another state, with a net moment of 3.0 μB per formula unit, has a gap that is 0.19 eV narrower."]}, "run_times": {"this_property": ["HSE06 single point with band energies, 2 runs (28 atoms, 12 k-points, bands at 6 k-points, spin-polarised): 47 to 63 s each on 32 vCPUs (AMD EPYC).", "PBEsol+U single point, 2 runs (28 atoms, 4 k-points, spin-polarised): 6 s each on 4 vCPUs (AMD EPYC).", "PBEsol+U search for the lowest filling of the orbitals (28 atoms, 4 k-points, spin-polarised, light settings): 49 s on 4 vCPUs (AMD EPYC).", "Together these used 63 vCPU-minutes."]}}